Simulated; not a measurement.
{"what": "Modifying a surface, as before an etch: added HCl, on bare rutile GeO₂(110)", "coverage": "1 HCl molecule in the cell, which is 0.9 per nm², or 1/6 for each (1×1) cell of the unreconstructed face", "series": "The coverage changes, through 1, 2, 3, 4, 6 and 9 in the cell.", "method": "Plane-wave PAW DFT in our DFT code, with a smooth cutoff centred on 570 eV, a Γ-centred 2×2 mesh, a dipole correction, and Gaussian smearing of 0.02 eV, extrapolated to zero. Slabs and gases were relaxed in r²SCAN+rVV10. RPBE, rev-vdW-DF2 and HSE06 are single points on the r²SCAN+rVV10 structures and lattice, and of those only rev-vdW-DF2 has dispersion. The cell keeps the untreated lattice, so a modified layer can be strained. Energies have no zero-point, thermal or spin–orbit terms, and none is a barrier. Each slab's energy had a search for lower electronic states, spin-polarised ones included (a lighter one in HSE06). Each gas is the lowest of a few shapes, in each functional's own lowest spin, which needn't be the measured ground state.", "starting_surface": "Ge₄₈O₉₆, over 107.1 Å². The slab was cut from the bulk crystal, with 4 trilayers, of which the lowest 2 are held. Its back is bare and relaxed. Binding on this face changes with the number of layers. On the bare slab, split water is bound about 0.1 eV (7%) more weakly than with five or six.", "search": "Basin hopping with short anneals, on the learned potentials PET-MAD-XS and PET-MAD-S (1.6), which have no spin, tried 4,289 structures, with the added atoms on the surface, in its bonds and beneath it. The lowest structures with other added elements were also tried here, first on a learned potential. The surface's own atoms could move, but none was added or lost. A structure didn't count if a molecule had come off (but for a hydride that hydrogen bonds hold), if two like added atoms had bonded, if one lay among the held atoms, or if it stood over 6 Å above the starting top. DFT calculated 2 of them and relaxed 2, with PET-MAD-S choosing the optimiser's steps. The lowest in this cell needn't be the real surface's form, nor one that it can reach.", "known_errors": "This surface's values haven't been checked against measurements. On elemental metals, r²SCAN+rVV10 overbound 14 measured adatoms by a mean 12% of their bonds (0.41 eV), and RPBE erred by 5%. Against nine measured enthalpies of reactions among main-group gases, the bare electronic energies were off by a mean 2% (0.16 eV) in r²SCAN+rVV10, 8% in RPBE, 5% in rev-vdW-DF2 and 2% in HSE06. Against four of tungsten's fluorides, which also lack spin–orbit coupling, r²SCAN+rVV10 overbound by a mean 7% (0.9 eV). Removal energies haven't been checked against measurements, and aren't etch rates. They can jump by several eV between coverages, with how well the hole heals. Of about 1,600 whose remaining atoms another calculation also reached, a fifth were over 10% lower with the rest in its lowest known form. RPBE's removal energies can be far below the others'. In one test each on Si, TiN and HfO₂, relaxing the slabs in RPBE at its own volume raised them by 1, 5 and 19% (up to 0.65 eV), which closed under a fifth of that difference. A second search, twice as hard and from another seed, ended over 0.05 eV a cell above or below the first in 3 of 78 plain overlayers, and in 33 of 76 rebuilt layers. Those 33 differed by a median 3% of the mean reaction energy (0.04 eV), and four by over 10%. On the same structures and one k-point, VASP differed from our DFT code by a mean 0.7% in both 173 reaction energies (0.01 eV) and 100 removal energies (0.03 eV).", "lowest_structure_in_r²SCAN+rVV10": "The added atoms lie on the surface, and break none of its back bonds. Still whole: 0 of the 1 HCl.", "reaction_energies_eV (negative is downhill)": [{"reaction": "HCl(g) → HCl(surface, split or whole)", "mean_from_the_starting_surface": {"r²SCAN+rVV10": -1.84, "RPBE": -0.93, "rev-vdW-DF2": -1.58, "HSE06": -1.5}, "methods_on_its_sign": "they agree"}], "the_modified_layer": {"about": "All in r²SCAN+rVV10, as means over each group. For the surface's own atoms, two numbers are the values before and after the modification. Bonds are judged by distance. A back bond joins two of the starting surface's atoms, other than H and terminal groups, and counts as broken once it's 25% longer or another atom has gone into it. ICOHP (more negative for a stronger covalent bond, and not a bond energy) and the bond order ICOBI come from our DFT code's own, still provisional projection, and compare only between bonds of the same elements. Bader's charges are left out where their basins are in doubt. Löwdin's depend on the projection, and show only trends.", "added_atoms": [{"atoms": "1 Cl, bonded to 1 Ge", "height_over_those_Å": 2.23, "Bader_charge_e": -0.57, "Löwdin_charge_e": -0.28, "Cl–Ge": {"length_Å": 2.233, "ICOHP_eV": -5.76, "ICOBI": 0.71}}, {"atoms": "1 H, bonded to 1 O", "height_over_those_Å": 0.64, "Bader_charge_e": 0.63, "Löwdin_charge_e": 0.41, "H–O": {"length_Å": 0.983, "ICOHP_eV": -8.86, "ICOBI": 0.72}}], "lowest_and_highest_added_atom_over_the_starting_top_Å": [0.64, 1.05], "mean_distance_to_the_nearest_like_added_atom_Å": {"H": 10.62, "Cl": 10.62}, "the_surface's_atoms": [{"atoms": "1 Ge, bonded to 1 Cl of the added atoms", "rise_Å": 0.29, "Bader_charge_e": [2.52, 2.47], "change_of_Löwdin_charge_e": -0.16, "back_bonds_an_atom": {"before": 5.0, "kept": 5.0}, "kept_back_bonds": {"to": "O", "length_Å": [1.852, 1.919], "ICOHP_eV": [-6.25, -5.26], "ICOBI": [0.613, 0.501]}}, {"atoms": "1 O, bonded to 1 H of the added atoms", "rise_Å": 0.01, "Bader_charge_e": [-1.23, -1.25], "change_of_Löwdin_charge_e": 0.09, "back_bonds_an_atom": {"before": 2.0, "kept": 2.0}, "kept_back_bonds": {"to": "Ge", "length_Å": [1.787, 1.927], "ICOHP_eV": [-7.64, -5.2], "ICOBI": [0.73, 0.491]}}], "broken_back_bonds_in_the_cell": 0}, "levels_eV": {"about": "The edges are the highest filled and lowest empty levels on the mesh, from the vacuum over the top face. The whole slab's are often states of its untreated back, so the upper half's take only levels with a third or more of their weight above about the starting slab's middle, and can jump by 1 eV or more as a level crosses that share. They are a thin slab's, which may be surface states, and aren't the bulk's ionisation energy or electron affinity.", "edges": {"r²SCAN+rVV10": {"before": {"whole_slab": [-8.27, -5.98], "upper_half": [-8.28, -5.98]}, "after": {"whole_slab": [-8.14, -5.81], "upper_half": [-8.2, -5.81]}}, "HSE06": {"before": {"whole_slab": [-9.12, -5.65], "upper_half": [-9.13, -5.65]}, "after": {"whole_slab": [-8.99, -5.47], "upper_half": [-9.06, -5.47]}}}, "rise_of_the_vacuum_level_over_the_held_atoms'_potential": {"r²SCAN+rVV10": -0.12, "RPBE": -0.09, "rev-vdW-DF2": -0.12, "HSE06": -0.13}}, "other_structures": {"others_that_r²SCAN+rVV10_relaxed_to_within_0.01_to_0.2_eV_a_cell": 0}, "structure": {"about": "Relaxed in r²SCAN+rVV10, in Cartesian Å, and without its 102 deepest atoms.", "cell": [[10.619, 0.0, 0.0], [3.333, 10.083, 0.0], [0.0, 0.0, 31.0]], "added": ["Cl 5.25 7.42 14.98", "H 6.53 5.66 14.57"], "others": ["O 2.31 1.68 13.94", "O 11.63 8.41 13.94", "O 6.97 5.05 13.93", "O 3.35 10.06 13.92", "O 9.30 6.72 13.90", "O 4.65 3.36 13.90", "Ge 3.46 2.50 12.87", "Ge 10.49 7.58 12.87", "Ge 1.18 0.82 12.85", "Ge 12.80 9.22 12.85", "O 10.63 2.44 12.78", "O 8.30 0.76 12.78", "O 9.25 4.31 12.77", "O 6.95 2.65 12.77", "O 11.60 5.97 12.77", "O 4.64 0.94 12.77", "O 2.34 4.09 12.76", "O 9.33 9.15 12.76", "Ge 5.15 7.56 12.75", "Ge 8.19 5.93 12.73", "Ge 5.74 4.16 12.73", "O 5.68 9.37 12.71", "O 3.27 7.62 12.71", "O 7.06 7.45 12.65", "O 4.66 5.72 12.65", "Ge 8.80 2.52 12.46", "Ge 11.12 4.20 12.46", "Ge 6.47 0.84 12.46", "Ge 2.82 5.87 12.44", "Ge 7.49 9.24 12.44", "O 7.00 5.01 11.52", "O 2.32 1.69 11.49", "O 11.61 8.41 11.49", "O 10.60 0.02 11.49", "O 9.35 6.71 11.45", "O 4.64 3.31 11.45", "O 5.15 7.57 10.75", "O 8.80 2.52 10.67", "O 6.47 0.84 10.67", "O 11.12 4.20 10.67", "O 2.81 5.87 10.66", "O 7.50 9.26 10.66"]}, "run_times": ["r²SCAN+rVV10 relaxation of the starting surface in our DFT code, with other functionals' single points (144 atoms): 1,311 s on 16 vCPUs (Intel Xeon).", "r²SCAN+rVV10 relaxations of a gas in our DFT code, with other functionals' single points (2 atoms): 291 s on 8 vCPUs (AMD EPYC).", "relaxations with the treatment undone, on the learned potential PET-MAD-S (1.6): 52 s on 16 vCPUs (Intel Xeon).", "HSE06 single points in our DFT code, from r²SCAN+rVV10's states, 2 runs (144 to 146 atoms): 51 to 59 s each on one H100.", "basin hopping on the learned potentials PET-MAD-XS and PET-MAD-S (1.6), 2 runs (146 atoms): 2,064 to 2,786 s each on 16 vCPUs (AMD EPYC).", "r²SCAN+rVV10 relaxations of a coverage's candidates in our DFT code, with other functionals' single points (146 atoms): 1,063 s on 16 vCPUs (Intel Xeon).", "relaxations with a learned potential, and not DFT (146 atoms): 1 s on one shared H100.", "a look for atoms to remove, on the learned potential PET-MAD-S (1.6): 1 s on 16 vCPUs (Intel Xeon 6975P-C)."]}